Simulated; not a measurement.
{"formula": "UO2(C2O4)·3H2O", "space_group": "P2_1/c", "property": "effective masses", "method": {"name": "r²SCAN+rVV10 without spin–orbit coupling or phonons, as the bare bands' conductivity masses, averaged over each edge's carriers at 300 K", "program": "The DFT code and BoltzTraP2 26.3.1"}, "notes": ["A carrier's mass is the harmonic mean over directions.", "The distance to the next band is the least at one k-point, among the states within 0.1 eV of the edge.", "A density-of-states mass gives the effective density of states at 300 K, and can lie under the conductivity mass where a band isn't parabolic.", "Values are capped at 50 mₑ. A heavier mass is only rough, and the interpolation's noise can make it far too light.", "In reality an actinide's 5f bands are much changed by spin–orbit coupling and by correlation, which are left out, so the figures for any edge that is made of them are only a rough guide.", "Coordinates of k are in the reciprocal axes of the conventional cell.", "The remaining notes are on the crystal's structure and ground state.", "A real form can lie above another if it is made at high pressure or temperature. DFT can also misrank two forms, as r²SCAN puts rutile above anatase, and hcp Co above bcc.", "Where empty 5f levels set the gap, that in r²SCAN+rVV10 can be far narrower than a hybrid functional's, and we haven't tested it against measurement.", "With spin–orbit coupling a gap in r²SCAN+rVV10 is usually too narrow, so it needn't be nearer the real one than the gap without."], "caution": "Some of these results are doubtful; see the notes after them.", "structure": {"cell": {"a": 5.478, "b": 17.014, "c": 9.617, "beta": 110.88}, "sites": [["U", "4e", 0.002, 0.0673, 0.2464], ["H", "4e", 0.0695, 0.747, 0.2673], ["H", "4e", 0.142, 0.2182, 0.1536], ["H", "4e", 0.2608, 0.2406, 0.4443], ["H", "4e", 0.407, 0.1833, 1.0173], ["H", "4e", 0.2387, 0.646, 0.7749], ["H", "4e", 0.427, 0.717, 0.8298], ["C", "4e", 0.4685, 0.5414, 0.9677], ["C", "4e", 0.4683, 0.0406, 0.9638], ["O", "4e", 0.0648, 0.2041, 0.2287], ["O", "4e", 0.1872, 0.5818, 0.1401], ["O", "4e", 0.1864, 0.0581, 0.1289], ["O", "4e", 0.322, 0.2698, 0.537], ["O", "4e", 0.2601, 0.5488, 0.8578], ["O", "4e", 0.2716, 0.0462, 0.8478], ["O", "4e", 0.2644, 0.7004, 0.7511], ["O", "4e", 0.3787, 0.5955, 0.4715], ["O", "4e", 0.3703, 0.0942, 0.471]], "relaxed_in": "r²SCAN+rVV10", "starting_structure": "a measured one from the Crystallography Open Database"}, "values": {"electron_mass_mₑ": "over 50", "electron_masses_by_direction_mₑ": {"at 27° from [101]": 38, "at 6° from [10−1]": "over 50", "along b": "over 50"}, "electron_density_of_states_mass_mₑ": 39, "effective_density_of_conduction_states_at_300_K_per_cm3": 6.1e+21, "conduction_bottom_at": "near k = (0.18, 0.5, 0.03)", "distance_to_the_next_conduction_band_eV": 0.0, "hole_mass_mₑ": 3.6, "hole_masses_by_direction_mₑ": {"at 25° from [101]": 1.4, "at 7° from [10−1]": 14, "along b": 31}, "hole_density_of_states_mass_mₑ": 5.0, "effective_density_of_valence_states_at_300_K_per_cm3": 2.8e+20, "valence_top_at": "Γ", "distance_to_the_next_valence_band_eV": 0.0}, "ground_state": {"method": "r²SCAN+rVV10", "program": "dft", "energy_above_hull_meV_per_atom": 54, "magnetic_order": "none"}, "notes_on_the_results": {"notes": ["The conduction band comes within 0.02 eV of its bottom at Γ too.", "Electrons, whose edge lies at a point near k = (0.18, 0.5, 0.03): 37.9 mₑ at 27° from [101], 540 at 6° from [10−1] and over 68000 along b, with a harmonic mean of 110. Their band comes within 0.02 eV of that edge at Γ, where the gap counts as direct. Their density-of-states mass, with all bands and valleys, is 39.1 mₑ. Two bands meet at the edge, to within 5 meV.", "The remaining notes are on the crystal's structure and ground state.", "The crystal's relaxation moved far from the starting structure.", "Another structure of this formula, one from the Materials Project in space group P2_1/c too but with its atoms arranged differently, lies 15 meV per atom below the crystal.", "The ground state's band edges weren't searched for again with spin–orbit coupling, so its gap with that may be too wide."], "on_the_method": {"known_error": "We have no test on bands as narrow as its electrons' and holes', whose masses depend strongly on the functional, and whose real carriers often hop as small polarons."}}, "run_times": {"this_property": ["r²SCAN+rVV10 single point with band energies, 6 runs (72 atoms, 12 k-points): from 13 s (bands at 1 k-point) to 2.7 min (bands at 320 k-points) on 16 vCPUs (AMD EPYC), summing to 7.2 min.", "BoltzTraP2, band interpolation and Boltzmann transport (72 atoms, 22 bands, 264 irreducible k-points): 7 s on 4 vCPUs (AMD EPYC).", "Together these used 1.9 vCPU-hours."]}}